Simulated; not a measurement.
{"fragment": "CH", "formula": "CH", "covered_by": "N*, 6 in the cell, or 5.9 a nm²", "face": "Ru(0001)", "about": "Part of a network of reactions for the thermal atomic layer deposition of Ru on itself. The slab was cut from the crystal at rev-vdW-DF2's lattice (a = 2.711, c = 4.276 Å), and is 6.4 Å thick, with its lowest 50% of atoms held. In rev-vdW-DF2's tests of this slab with Cl, CO and an adatom, a finer k-mesh than the energies' moved an energy of adsorption by up to 0.01 eV (0.5%), a wider cell (where the site was the same) by 0.01 eV (0.6%), and more held layers by 0.07 eV (3.3%), where the percentages are of those energies' mean size.", "method": "Plane-wave PAW DFT in our DFT code. rev-vdW-DF2 made the structures and vibrations, from starts that learned potentials proposed, and r²SCAN+rVV10, optB88-vdW and RPBE are single points on those structures. optB88-vdW is close kin to rev-vdW-DF2, so their agreement shows little. RPBE has no dispersion, so it binds large fragments too weakly, to the slab and to each other. A star marks what is adsorbed. Energies are electronic, with no zero-point energy unless they say so. PET-MAD ran with D3 dispersion. The slab is Ru64, with its lowest 32 atoms held, in a cell of 1.02 nm² by 22.5 Å, with a dipole correction. Its k-mesh is 2×2 shifted for structures and 3×3 shifted for energies, which are extrapolated from a Gaussian smearing of 0.2 eV. Each energy had a search for lower electronic states. rev-vdW-DF2's also tested for a magnet, and the other methods have spin only where it found one. In a bond or a structure the slab's atoms are marked (s) and the layer's (l), and z is from the slab's highest atom under the layer alone. Atoms count as bonded within 1.22 times the sum of their covalent radii plus 0.1 Å, and hollows of different stacking aren't told apart. Wavenumbers are with the slab held still, so by the reduced mass the stretch of a bond to one of its atoms is too low, by up to about half where that atom is much the lighter. The layer is held still too, so the stretch of a heavy atom's bond to one of its light atoms can be several times too low. The layer's copies are spectators, and whatever the equation names is added to them. Every structure has that same count, which stay whole on the slab but are arranged anew, and its energy is taken against the layer alone, as its own search arranged it, which needn't be the lowest way. What is added can squeeze the spectators into the rest of a small cell, which can cost more than on a wide face at this coverage. Only a metal atom that is added, bare or in a complex, may bond to spectators, and not if one of its ligands is their like. Any other bond to one counts as another species, and so as another step. Whether such a layer would form, or last at a process's temperature, isn't tested here.", "the_layer_alone_in_rev-vdW-DF2": {"copies_by_their_bonds": {"N to 3 Ru": 6}}, "known_errors": ["Against 9 binding energies of H, O and small molecules on Ru, Rh and Ir, derived from measurements, the mean absolute error was 0.33 eV (29% of the mean size) in rev-vdW-DF2, 0.49 (43%) in r²SCAN+rVV10, 0.33 (29%) in optB88-vdW and 0.29 (25%) in RPBE. In rev-vdW-DF2, all of them were too strong. RPBE's error is mostly that of NH₃ and two alkanes, which it binds too weakly or not at all. In rev-vdW-DF2, 7 differences between them of over 0.2 eV (0.61 on average) were 25% off, and 100% had the right sign. So rev-vdW-DF2 missed our pass mark (0.2 eV and 25%, with differences under 50% off and 85% right in sign). Trends between faces are barely tested. No measured case had a halogen, a precursor or a large ligand, or was on Mo or a compound.", "That check is of clean faces. Among spectators only two values were checked, water's binding among O on Ru and CO's barrier to burning among O on Rh (with 0.44 of a layer, against the measured 0.5), and the mean absolute error was 0.18 eV (20% of the mean size) in rev-vdW-DF2, 0.33 (37%) in r²SCAN+rVV10, 0.18 (21%) in optB88-vdW and 0.27 (30%) in RPBE. These are too few for a pass.", "A lower arrangement may exist. A fragment that is no step's reactant has seldom had such a start.", "Of 161 random states and tops on covered faces, a search twice as long from another seed found one lower by over 0.1 eV for 29 (18%), by 1.12 eV at most, and only a higher one for 25. It found one for 1 of the 2 that had none.", "In 14 random cases with no spin in the narrower cells, VASP's r²SCAN+rVV10 gave the saddles' heights over their two ends within 0.008 eV of this program's on average (1.0% of their mean size), and 0.04 eV at worst."], "search": "The learned potential PET-MAD relaxed 56 starts, and then 32 changes to the lowest. Some were set aside, as it bonded to a spectator (4 starts). Another learned potential relaxed the lowest again. DFT relaxed 3 of the proposed structures.", "reaction": "CH4(g) → CH* + 1.5 H2(g)", "its_energy_eV": {"covered": {"rev-vdW-DF2": 0.99, "r²SCAN+rVV10": 1.08, "optB88-vdW": 1.05, "RPBE": 1.39, "range": "0.40 eV, 35% of their mean size (0.09 eV without RPBE)", "signs": "agree"}, "clean": {"rev-vdW-DF2": 0.43, "r²SCAN+rVV10": 0.44, "optB88-vdW": 0.49, "RPBE": 0.87}}, "rise_from_the_clean_face_eV": {"rev-vdW-DF2": 0.56, "r²SCAN+rVV10": 0.64, "optB88-vdW": 0.56, "RPBE": 0.53, "range": "0.11 eV, 19% of their mean size (0.08 eV without RPBE)", "signs": "agree"}, "in_rev-vdW-DF2": {"bonded": "C to 3 Ru", "bonded_on_the_clean_face": "C to 3 Ru", "bonds_to_the_slab_Å": {"C1–Ru(s)": [2.0, 2.02, 2.03]}, "own_bonds_Å": {"C1–H2": 1.1}, "bader_charge_e": -0.4, "bader_charges_e": {"C1": -0.5, "H2": 0.1}, "work_function_eV": {"the_layer_alone": 5.84, "with_it": 5.69}, "wavenumbers_cm-1": "344 360 645 713 722 3017", "to_the_nearest_spectators_Å": ["C1–N(l) 3.16", "C1–N(l) 3.19", "C1–N(l) 4.11"], "structure_Å": "C1 0.00 0.00 1.32; H2 0.00 0.00 2.42; Ru(s) -0.12 -1.53 0.00; Ru(s) -1.33 0.76 0.00; Ru(s) 1.30 0.66 -0.05; N(l) -2.67 1.66 1.07; N(l) -0.17 -3.17 1.06; N(l) 1.28 3.89 0.96"}, "run_times": ["a search for a fragment's layers with the learned potential PET-MAD (84 atoms): 798 s on 16 vCPUs (AMD EPYC).", "anneals by molecular dynamics, and relaxations with a learned potential, and not DFT (70 atoms): 89 s on one shared H100.", "relaxations with a learned potential, and not DFT, 2 runs (70 to 72 atoms): 1 s each on one shared H100.", "rev-vdW-DF2 relaxation of a slab in our DFT code, 7 runs (70 to 72 atoms): 25 to 146 s each on 16 vCPUs (AMD EPYC, Intel Xeon).", "rev-vdW-DF2 single point on a slab in our DFT code, with a search for lower electronic states, 3 runs (70 to 72 atoms): 19 to 420 s each on 16 vCPUs (AMD EPYC).", "a search for a fragment's poses with the learned potential PET-MAD (66 atoms): 58 s on 16 vCPUs (AMD EPYC).", "a search for a fragment's poses among spectators with the learned potential PET-MAD (72 atoms): 194 s on 16 vCPUs (Intel Xeon).", "r²SCAN+rVV10 single point on a slab in our DFT code, with a search for lower electronic states, 2 runs (70 to 72 atoms): 133 to 406 s each on 16 vCPUs (AMD EPYC, Intel Xeon).", "optB88-vdW single point on a slab in our DFT code, with a search for lower electronic states, 2 runs (70 to 72 atoms): 35 to 46 s each on 16 vCPUs (AMD EPYC).", "RPBE single point on a slab in our DFT code, with a search for lower electronic states, 2 runs (70 to 72 atoms): 33 to 59 s each on 16 vCPUs (AMD EPYC, Intel Xeon).", "rev-vdW-DF2 force constants of an adsorbate by finite differences in our DFT code (72 atoms): 223 s on 16 vCPUs (AMD EPYC)."]}